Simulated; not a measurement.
{"formula": "Ag2FeSbO6", "space_group": "P2_1/c", "property": "magnetic ordering temperature, exchange couplings and magnons", "method": {"name": "r²SCAN+U (U = 2.5 eV on Fe) fit to collinear orders' energies, with a classical Monte Carlo", "program": "The DFT code and UppASD 6.0.2", "known_error": "On oxides and fluorides with a U it was mostly too low, and came within a quarter of the measured ordering temperature for 7 of 9 in our first test but only 1 of 11 in a second, where it gave 0.1 to 2 times the measured one, and it was far too high for a ferromagnetic iodide."}, "notes": ["These values belong to the calculated collinear order, which may well not be the real one, and another order would have others.", "The couplings are from the energies of collinear orders, with the relaxed crystal held. 57 runs were made, in cells of up to 40 atoms. The k-meshes have 45 to 90 points.", "The model leaves out anisotropy, which can hold a collinear order against a small gain.", "The Curie–Weiss temperature is much rougher than an ordering temperature, and can have the wrong sign where couplings compete.", "A coupling's neighbours are the number of such pairs that an atom of its first site has, on average.", "With a U the couplings and magnons may still be too strong. Classical spins order too low, which can hide that in the temperature.", "The values leave out spin–orbit coupling.", "The remaining notes are on the crystal's structure and ground state.", "r²SCAN+U can choose the wrong magnetic order, or give one to a crystal that really has none."], "caution": "Some of these results are doubtful; see the notes after them.", "values": {"neel_temperature_K": null, "mean_field_temperature_K": null, "curie_weiss_temperature_K": -61, "model_keeps_the_order": false, "magnon_bandwidth_meV": null, "mean_spins_with_what_they_induce_μB": {"Ag": 1.0, "Fe": 5.0}, "chief_couplings": [{"pair": "Ag–Fe", "distance_Å": 2.96, "neighbours": 1, "spins": "parallel", "J_meV": 15.6}, {"pair": "Ag–Fe", "distance_Å": 3.47, "neighbours": 1, "spins": "opposed", "J_meV": 1.3}, {"pair": "Ag–Fe", "distance_Å": 3.49, "neighbours": 1, "spins": "parallel", "J_meV": -0.17}, {"pair": "Ag–Fe", "distance_Å": 3.55, "neighbours": 1, "spins": "parallel", "J_meV": -5.9}, {"pair": "Ag–Fe", "distance_Å": 6.04, "neighbours": 1, "spins": "opposed", "J_meV": -0.7}, {"pair": "Ag–Fe", "distance_Å": 6.18, "neighbours": 1, "spins": "opposed", "J_meV": -0.26}, {"pair": "Ag–Fe", "distance_Å": 6.22, "neighbours": 1, "spins": "parallel", "J_meV": 0.6}, {"pair": "Ag–Fe", "distance_Å": 6.35, "neighbours": 1, "spins": "opposed", "J_meV": -2.3}, {"pair": "Ag–Fe", "distance_Å": 6.35, "neighbours": 1, "spins": "opposed", "J_meV": -0.26}, {"pair": "Ag–Ag", "distance_Å": 3.55, "neighbours": 1, "spins": "parallel", "J_meV": 0.31}, {"pair": "Ag–Ag", "distance_Å": 3.79, "neighbours": 2, "spins": "opposed", "J_meV": 0.5}, {"pair": "Ag–Ag", "distance_Å": 3.93, "neighbours": 2, "spins": "parallel", "J_meV": 3.7}, {"pair": "Ag–Ag", "distance_Å": 5.14, "neighbours": 2, "spins": "parallel", "J_meV": 2.1}, {"pair": "Ag–Ag", "distance_Å": 5.22, "neighbours": 2, "spins": "opposed", "J_meV": 0.27}, {"pair": "Ag–Ag", "distance_Å": 5.36, "neighbours": 2, "spins": "opposed", "J_meV": 0.7}, {"pair": "Ag–Ag", "distance_Å": 5.84, "neighbours": 2, "spins": "parallel", "J_meV": 0.27}, {"pair": "Ag–Ag", "distance_Å": 5.91, "neighbours": 1, "spins": "parallel", "J_meV": -1.4}, {"pair": "Ag–Ag", "distance_Å": 6.28, "neighbours": 1, "spins": "opposed", "J_meV": -9.1}, {"pair": "Fe–Fe", "distance_Å": 5.36, "neighbours": 2, "spins": "opposed", "J_meV": -2.1}, {"pair": "Fe–Fe", "distance_Å": 5.46, "neighbours": 4, "spins": "parallel", "J_meV": -1.2}, {"pair": "Fe–Fe", "distance_Å": 5.48, "neighbours": 2, "spins": "parallel", "J_meV": -3.4}, {"pair": "Fe–Fe", "distance_Å": 5.53, "neighbours": 4, "spins": "opposed", "J_meV": -2.0}]}, "structure": {"cell": {"a": 5.356, "b": 5.482, "c": 9.44, "beta": 123.49}, "sites": [["Ag", "4e", 0.231, 0.0642, 0.7209], ["Fe", "2a", 0, 0, 0], ["Sb", "2d", 0.5, 0, 0.5], ["O", "4e", 0.1407, 0.047, 0.2561], ["O", "4e", 0.2714, 0.7136, 0.0595], ["O", "4e", 0.3576, 0.219, 0.067]], "relaxed_in": "r²SCAN+U (U = 2.5 eV on Fe)", "starting_structure": "a calculated one from the Open Quantum Materials Database"}, "ground_state": {"method": "r²SCAN+U", "program": "dft", "energy_above_hull_meV_per_atom": 135, "magnetic_order": "antiferromagnetic"}, "notes_on_the_results": {"notes": ["They are fitted to E = −Σ J e·e over pairs of unit vectors, so a positive J favours parallel spins. There are 30 couplings, out to 6.9 Å, which take in those of longer bonds. Of the couplings, 8 are too small to tell from none, and taken as none. The fit has no separate term for 5 bonds within that reach, the shortest at 6.19 Å, so their couplings are either missing or taken in by others. The fit misses the energies by 0.20 meV per spin, where those energies span 35 meV per spin. Divalent silver is like divalent copper, for which KCuF₃ came out over four times too warm, and it has hardly been tested here. One of the orders lies 4.7 meV per spin below the calculated order.", "All of one atom's couplings add up to: Ag +29.6, Fe +25.2 meV. In such a sum each counts as positive where it favours this order. In the model, parallel spins lie 11 meV per spin above this order, with the structure held.", "Cooled in UppASD, the model ends in a spiral or canted state, 4.9 meV per spin below this order. That gain is 25.9% of the cooled state's energy. In that state the Ag–Fe pairs at 3.55 Å that are parallel in this order have a mean cosine of −1.00, and the Ag–Ag pairs at 3.93 Å that are parallel in this order have a mean cosine of −0.09.", "In a classical Monte Carlo (UppASD) the cooled state orders at 59 K, against 150 K in mean field. Since that state isn't the collinear order that was calculated, neither of its temperatures is given as a value.", "With the same couplings, quantum spins that all had one S would have mean-field and Curie–Weiss temperatures (S + 1)/S times as large as these classical ones. But the model's moments differ in size, and if the real spins do too, no such factor holds.", "The remaining notes are on the crystal's structure and ground state.", "The crystal has moments on Ag, which has no U, and in our tests on such compounds the gap in r²SCAN+U was typically a third of HSE06's."]}, "run_times": {"this_property": ["r²SCAN+U single point, 57 runs (spin-polarised): from 15 s (20 atoms, 90 k-points) to 75 s (40 atoms, 54 k-points) on 16 vCPUs, summing to 32 min.", "UppASD, classical Heisenberg Monte Carlo temperature scan with the model's ground state (12 spins and 156 couplings per cell, supercells of some thousands of spins): 44 s on 16 vCPUs (AMD EPYC).", "Together these used 8.7 vCPU-hours."]}}